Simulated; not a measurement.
{"formula": "Zr5Ga2Sn2", "space_group": "Cmce", "property": "Bader charges", "method": {"name": "r²SCAN, with Bader's analysis of the density", "program": "our DFT code", "known_error": "In our tests on over 100 crystals, our DFT code's and VASP's mean charges of an element differed by 0.01 e in the median, and by about 0.3 e at most, in perchlorates, where our DFT code's match a calculation with all the electrons."}, "notes": ["Sites are numbered by element in the order of the structure's list, and are given only where an element's atoms differ by 0.05 e or more.", "A Bader charge is not an oxidation state: in a salt it's usually smaller, and in an alloy it also counts how the atoms share the space.", "Our own script averages the atoms' charges, and gives any maximum of the density on a bond between two like atoms of a non-metal or metalloid to those atoms.", "Electrons between the atoms, as in an electride, count as an atom's unless the density has a maximum there.", "The values leave out spin–orbit coupling."], "structure": {"cell": {"a": 14.257, "b": 7.433, "c": 7.384}, "sites": [["Zr", "4a", 0, 0, 0], ["Zr", "16g", 0.1259, 0.1735, 0.3253], ["Ga", "8f", 0, 0.1262, 0.625], ["Sn", "8d", 0.212, 0, 0]], "relaxed_in": "r²SCAN", "starting_structure": "a calculated one from the Alexandria database"}, "values": {"mean_charges_e": {"Zr": 1.25, "Ga": -1.6, "Sn": -1.51}, "charges_of_unlike_sites_e": {"Zr1": 1.08, "Zr2": 1.29}, "mean_basin_volumes_Å3": {"Zr": 17.0, "Ga": 23.2, "Sn": 32.3}}, "ground_state": {"method": "r²SCAN", "program": "our DFT code", "energy_above_hull_meV_per_atom": 92, "magnetic_order": "none"}, "run_times": {"this_property": ["Our DFT code, r²SCAN single point with Bader charges (18 atoms, 256 k-points): 31 s on 16 vCPUs (Intel Xeon)."]}}